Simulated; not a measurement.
{"molecule": "SnF4(C2H4)", "what": "The cross section and rate for the ionisation of (ethylene)tetrafluorotin by electrons, with its polarisability, in the gas", "formula": "C2H4F4Sn", "ligands": {"C2H4": "ethylene"}, "about": "Each species is calculated as one molecule in vacuum, in its lowest form found. Molecules are chosen to fill series, and some have never been made.", "series": ["The ions of MF4(C2H4), in the gas", "The ions of SnF4L (L neutral), in the gas"], "method": {"structure": "The lowest form found of the neutral, a singlet, from starts that the learned potential OrbMol-v2 proposed. It was relaxed in ωB97X-D3(BJ), in PySCF.", "cross_section": "The binary-encounter-Bethe (BEB) model of Kim and Rudd (Phys. Rev. A 50, 3954), a formula with no fitted constant, on the binding and kinetic energies of Hartree–Fock orbitals from PySCF 2.15.1. Those are in def2-TZVP. The level with the largest share (97%) of the orbital that ωB97X-D3(BJ)'s ion lacks is moved to ωB97M-V's vertical ionisation energy, as is any that lies above that, and the others keep Hartree–Fock's energies, which are often too deep. The rates depend strongly on those levels, so they're rougher than the peak. It's the total over all the ions that a collision gives, but leaves out excitation followed by autoionisation. Orbitals of like energies are listed together. Atoms beyond Ne have that basis uncontracted, and SBKJC core potentials, after Huo and Kim (Chem. Phys. Lett. 319, 576). Ionisation from those cores is left out.", "on_G₀W₀'s_levels": "The same sum, on ωB97X-D3(BJ)'s orbitals in that basis, with their binding energies from PySCF's G₀W₀ (density-fitted, by analytic continuation), and with no level moved. Each estimates a band of the photoelectron spectrum, without spin–orbit coupling, though beyond about 20 eV a real band often breaks up into satellites. Levels that DFT puts deeper than 40 eV only keep DFT's energies, and are marked so. A level's make-up is Löwdin's, in the free atoms' orbitals.", "dipole_and_polarisability": "ωB97M-V without its VV10 term, in PySCF, with all electrons in x2c-TZVPPall and diffuse functions. The polarisability is the electronic part alone, from the dipole in small static fields."}, "checks_against_measurements": ["On 13 measured peak cross sections of main-group molecules (etchants, CO2 and halides of Si, Ga, Ge and Sn), BEB on Hartree–Fock's levels is off by a mean of 1.54 Å² (20.6%), and it misses the limits that were set beforehand (20% in values, 50% in their differences, and 85% of those with the right sign). Its mean signed error is -9.8%, and its largest is 3.71 Å². Its differences between related molecules are 38% off, and 10 of the 11 that are clearly not zero have the right sign. On those 13, BEB on G₀W₀'s levels is off by 22.7%, and misses the limits too. On 7 more (alcohols, oxides of nitrogen and C2H2), which are too few to judge, the two are off by 12.5% and 20.6%, or 16.1% and 19.5% with a rough value for SiMe4.", "The rates, and the cross sections away from the peak, aren't checked.", "On 240 measured photoelectron bands up to 20 eV, of 50 small closed-shell molecules with no metal (matched in order), G₀W₀ is off by a mean of 0.24 eV (1.6%) and at most 1.0 eV, which passes the limit of 3% that was set beforehand. On 58 measured first bands of closed shells, many with heavy atoms, G₀W₀ is off by a mean of 0.15 eV (1.3%) and at most 0.5 eV, which passes the limit of 3% that was set beforehand. Radicals' aren't checked.", "On 16 measured polarisabilities (of hydrides, halides, three metallocenes and OsO4), ωB97M-V is off by a mean of 0.31 Å³ (3.6%), which passes the limit of 6% that was set beforehand, as do its trends. It had no case like this one, so this counts as unchecked."], "vertical_ionisation_energy_eV": {"ωB97M-V": 11.84, "PBE0-D3(BJ)": 11.73, "r²SCAN-D4": 11.52, "B2GP-PLYP-D3(BJ)": 11.89, "CCSD(T)": 12.07}, "Hartree–Fock_orbitals_[binding_eV,kinetic_eV,electrons]": [[12.3, 32.8, 2, "moved to the ionisation energy"], [15.3, 30.6, 2], [16.8, 83.2, 6], [17.5, 79.9, 10], [17.6, 48.7, 2], [18.5, 72.8, 6], [19.3, 30.2, 2], [20.9, 61.3, 2], [23.2, 34.3, 2], [30.0, 40.4, 2], [42.1, 105.2, 6], [42.8, 100.9, 2], [307.3, 435.9, 4], [715.2, 1013.5, 8]], "BEB_cross_section_Å²": {"12 eV": 0.0137, "15 eV": 0.279, "20 eV": 1.5, "30 eV": 5.01, "50 eV": 8.74, "70 eV": 10.2, "100 eV": 10.7, "200 eV": 9.48, "500 eV": 6.09, "1000 eV": 3.83}, "its_peak": {"eV": 102, "Å²": 10.7}, "BEB_rate_coefficient_for_Maxwellian_electrons_m³_per_s": {"kT = 2 eV": {"value": 4.7e-17, "with_the_methods'_highest_and_lowest_ionisation_energies": [4.2e-17, 5.5e-17]}, "kT = 3 eV": {"value": 6e-16, "with_the_methods'_highest_and_lowest_ionisation_energies": [5.7e-16, 6.6e-16]}, "kT = 5 eV": {"value": 6.2e-15, "with_the_methods'_highest_and_lowest_ionisation_energies": [6e-15, 6.4e-15]}, "kT = 10 eV": {"value": 4.7e-14, "with_the_methods'_highest_and_lowest_ionisation_energies": [4.7e-14, 4.8e-14]}}, "on_G₀W₀'s_levels": {"G₀W₀_levels_[binding_eV,kinetic_eV,electrons,make-up]": [[12.1, 40.6, 2, "80% C 2p"], [14.5, 61.1, 4, "55% F 2p, 22% C 2p"], [14.8, 85.5, 4, "98% F 2p"], [15.2, 82.1, 10, "96% F 2p"], [16.4, 62.7, 4, "64% F 2p, 20% C 2p"], [16.5, 54.1, 2, "44% F 2p, 37% C 2p"], [16.6, 73.9, 2, "88% F 2p"], [17.9, 27.4, 2, "65% C 2p, 26% H 1s"], [19.0, 59.0, 2, "66% F 2p, 23% Sn 5s"], [21.1, 35.1, 2, "35% H 1s, 34% C 2s"], [26.2, 41.2, 2, "65% C 2s, 21% H 1s"], [36.1, 106.2, 6, "91% F 2s"], [36.7, 99.9, 2, "88% F 2s"], [281.2, 435.4, 4, "99% C 1s", "DFT's"], [673.5, 1012.9, 8, "100% F 1s", "DFT's"]], "BEB_cross_section_Å²": {"15 eV": 0.256, "20 eV": 2.36, "30 eV": 6.42, "50 eV": 10.5, "70 eV": 12.0, "100 eV": 12.5, "200 eV": 10.9, "500 eV": 6.96, "1000 eV": 4.36}, "its_peak": {"eV": 98, "Å²": 12.5}, "BEB_rate_coefficient_for_Maxwellian_electrons_m³_per_s": {"kT = 2 eV": 5.9e-17, "kT = 3 eV": 8.3e-16, "kT = 5 eV": 8.4e-15, "kT = 10 eV": 6.1e-14}, "agreement": "Its first level, at 12.13 eV, is 2% above ωB97M-V's vertical ionisation energy. Its peak is 17% above that on Hartree–Fock's levels, and its rate at kT = 3 eV is 37% above theirs."}, "in_ωB97M-V": {"dipole_moment_D": 4.23, "mean_polarisability_Å³": 9.02}, "atoms_in_ωB97X-D3(BJ)_Å": "Sn 0.000 0.000 0.000; F 1.103 -1.271 -0.874; F -0.224 1.690 -0.826; F -1.695 -0.775 -0.325; F 0.011 0.029 1.894; C 2.493 1.312 -0.179; C 2.598 0.597 0.947; H 2.683 0.862 -1.149; H 2.241 2.365 -0.161; H 2.434 1.045 1.920; H 2.875 -0.452 0.922", "run_times": ["ωB97X-D3(BJ) relaxations of a neutral species, with its vibrations, and its single points in four functionals and with spin–orbit coupling, and its ions at that structure, its Hartree–Fock orbitals and its dipole in small fields, in PySCF (11 atoms): 806 s on 8 vCPUs (AMD EPYC).", "ωB97X-D3(BJ) single points of a neutral and its cation, with the neutral's Hartree–Fock orbitals and G0W0 levels, in PySCF (11 atoms): 110 s on 8 vCPUs (AMD EPYC)."]}